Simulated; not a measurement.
{"material": "amorphous Zn₇₈Ga₂₂ oxide", "nominal_atomic_percent": {"Ga": 10.43, "O": 52.61, "Zn": 36.97}, "how_its_cells_were_made": "The learned potential PET-MAD-S 1.6 cooled 6 melts of about 97 atoms (starting temperature 2800 to 3400 K) at 62 to 200 K/ps, with its pressure corrected to DFT's, to 45% of their starting temperature, and then to 300 K in a few ps. VASP, in r²SCAN+rVV10 without spin, then relaxed each glass's atoms and volume at 0 K. Springs kept the hot anions from pairing. So fast a quench leaves more disorder than a real glass has, and the composition may really crystallise or unmix.", "cell": "Number 4 of 6. One cell's values scatter about the glass's.", "atoms_in_the_cell": {"Ga": 10, "O": 51, "Zn": 36}, "structure": {"method": "A learned potential's quench, last relaxed in r²SCAN+rVV10 by our DFT code.", "cubic_cell_side_angstrom": 10.538, "positions_angstrom": {"Ga": [[4.34, 8.51, 5.45], [1.47, 0.16, 0.23], [7.99, 8.32, 0.49], [4.86, 8.15, 0.53], [9.35, 2.63, 7.28], [1.65, 4.74, 1.77], [5.2, 0.94, 3.76], [8.19, 6.87, 7.73], [5.99, 0.26, 9.07], [9.39, 7.67, 5.2]], "O": [[8.08, 4.75, 9.05], [5.4, 1.79, 9.93], [2.67, 4.55, 5.31], [1.64, 1.38, 4.56], [0.07, 4.49, 0.54], [6.67, 10.38, 3.64], [7.62, 3.02, 6.68], [2.85, 7.82, 4.48], [6.4, 6.2, 7.4], [8.65, 7.65, 3.5], [10.25, 3.8, 6.13], [6.17, 2.2, 2.61], [6.2, 4.6, 4.46], [4.19, 8.17, 7.2], [1.13, 3.5, 3.01], [7.4, 7.62, 9.38], [1.72, 4.84, 8.32], [5.08, 0.57, 7.47], [10.15, 2.51, 8.93], [2.38, 2.03, 7.35], [9.84, 0.89, 6.76], [3.99, 10.17, 4.74], [6.32, 4.75, 1.07], [3.62, 5.11, 2.72], [5.1, 9.27, 9.63], [8.69, 9.82, 1.23], [4.8, 3.53, 7.73], [8.82, 4.29, 3.21], [1.23, 1.87, 0.81], [2.79, 0.34, 9.52], [6.42, 8.03, 1.46], [3.61, 8.17, 1.86], [5.58, 7.57, 4.44], [8.94, 6.75, 0.83], [0.51, 6.8, 5.65], [0.11, 10.19, 9.56], [8.62, 2.14, 0.93], [1.44, 7.36, 10.13], [1.32, 9.68, 1.84], [8.43, 8.45, 6.64], [4.48, 6.59, 10.06], [10.48, 9.23, 4.61], [0.98, 6.32, 2.57], [1.61, 9.44, 7.35], [8.49, 6.05, 5.9], [4.65, 2.21, 5.01], [2.75, 4.38, 0.29], [7.79, 0.24, 8.94], [9.57, 1.08, 3.26], [9.99, 6.81, 8.33], [3.8, 0.91, 2.39]], "Zn": [[7.79, 0.96, 2.44], [4.26, 6.83, 3.19], [8.42, 4.24, 5.14], [1.44, 8.58, 5.67], [10.33, 6.15, 10.13], [1.21, 3.33, 9.85], [3.14, 1.13, 5.8], [10.39, 0.64, 4.93], [0.32, 5.48, 7.08], [5.03, 1.78, 1.15], [9.13, 0.68, 10.31], [3.46, 9.62, 8.22], [8.62, 10.1, 7.4], [6.92, 4.02, 2.72], [1.19, 3.26, 4.98], [0.99, 0.76, 7.99], [6.5, 4.32, 8.05], [2.7, 6.0, 9.51], [6.94, 8.53, 3.32], [7.32, 5.85, 10.49], [1.82, 6.08, 4.4], [4.35, 4.07, 4.33], [9.91, 2.8, 2.31], [2.99, 9.67, 3.05], [9.98, 9.66, 2.73], [8.91, 3.51, 10.22], [5.84, 2.19, 6.56], [6.52, 6.18, 5.46], [3.86, 1.91, 8.69], [3.02, 4.02, 7.15], [9.4, 6.06, 2.6], [5.47, 7.48, 8.49], [0.57, 8.44, 8.69], [1.66, 7.78, 1.45], [2.02, 1.77, 2.63], [4.5, 4.9, 0.87]]}}, "density": {"method": "The volume that VASP's r²SCAN+rVV10 gave after the learned potential's quench.", "known_error": "It was 4% from the measured density (root mean square) in 45 oxide glasses and dense films.", "g_per_cm3": 5.49}, "thermal_conductivity": {"method": "Calculated by the harmonic theory of Allen and Feldman, in r²SCAN+rVV10 without spin, by our plane-wave PAW DFT code. That relaxed the cell's atoms again at its volume, to 0.003 eV/Å, and found its force constants by perturbation theory, at 500 eV and Γ. They were interpolated to 4×4×4 wavevectors, with the long-ranged forces of the Born charges. A mode's diffusivity sums its couplings to the others by the heat flux, and we gave that sum's delta function a Gaussian's standard deviation of 0.98 meV, which is four spacings of the lower half of the modes. The modes have Bose–Einstein statistics, and the structure is frozen at every temperature. Anharmonicity, the long free paths of sound waves, any electrons' heat and a film's interfaces are left out.", "known_error": "It usually reads low, and it failed its check on films. For about 55 bulk oxide glasses at room temperature, it gave a median 0.8 of the measured value, and 0.65 to 1.1 for eight in ten. About a quarter of those were measured as diffusivities, which we multiplied by our own heat capacities. For 19 oxide and nitride films the median was 0.8 too, but that range was 0.5 to 1.6, and it predicted the changes between one laboratory's films no better than assuming none. In–Zn and In–Ga–Zn oxides read 0.45 to 0.75, and no oxide of Hf or Zr could be checked. Other temperatures are nearly unchecked, and the cold values can be much lower still, as Si₃N₄'s was at 100 K.", "at_300_k_w_per_m_k": 0.814, "along_x_y_and_z_at_300_k_w_per_m_k": [0.842, 0.755, 0.845], "by_temperature_w_per_m_k": {"100 K": 0.493, "150 K": 0.628, "200 K": 0.716, "250 K": 0.774, "300 K": 0.814, "400 K": 0.861, "500 K": 0.886, "600 K": 0.901}}, "dielectric_response": {"method": "Perturbation theory in r²SCAN+rVV10 by our DFT code, on a shifted 2×2×2 mesh, with the ions' part from the harmonic modes at Γ. One soft mode can dominate that part in a cell.", "known_error": "These weren't themselves checked against measurements. In 356 oxide cells both constants were a median 2% above those of a method in VASP, whose static constant erred by about 25% against measured oxides. That one was 1.6 to 1.8 times too high for five of nine films with much La or Zr, and only 0.4 to 0.6 of the four highest measured constants, those of Nb₂O₅, SrTa₂O₆, LaLuO₃ and a bismuth borate.", "electronic_dielectric_constant": 4.05, "static_dielectric_constant": 13.3, "mean_born_charges_e": {"Ga": 2.84, "O": -2.04, "Zn": 2.1}}, "notes_on_the_results": {"remarks": ["2 of the 6 melts showed Bragg peaks at first, and ended amorphous only when cooled again, faster."]}, "run_times": ["r²SCAN+rVV10 relaxation, perturbation theory with a field and Allen–Feldman sums in our DFT code (97 atoms): 624 s on 16 vCPUs (AMD EPYC)."]}